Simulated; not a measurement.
{"formula": "Sr8Mg2Ga", "space_group": "C2/m", "property": "Bader charges", "method": {"name": "r²SCAN, with Bader's analysis of the density", "program": "our DFT code", "known_error": "In our tests on over 100 crystals, our DFT code's and VASP's mean charges of an element differed by 0.01 e in the median, and by about 0.3 e at most, in perchlorates, where our DFT code's match a calculation with all the electrons."}, "notes": ["Sites are numbered by element in the order of the structure's list, and are given only where an element's atoms differ by 0.05 e or more.", "A Bader charge is not an oxidation state: in a salt it's usually smaller, and in an alloy it also counts how the atoms share the space.", "Our own script averages the atoms' charges, and gives any maximum of the density on a bond between two like atoms of a non-metal or metalloid to those atoms."], "caution": "Some of these results are doubtful; see the notes after them.", "values": {"mean_charges_e": null}, "structure": {"cell": {"a": 21.188, "b": 5.987, "c": 7.976, "beta": 108.23}, "sites": [["Sr", "4i", 0.0917, 0, 0.4273], ["Sr", "4i", 0.1519, 0, 0.9637], ["Sr", "4i", 0.291, 0, 0.6972], ["Sr", "4i", 0.4774, 0, 0.2066], ["Mg", "4i", 0.319, 0, 0.2819], ["Ga", "2a", 0, 0, 0]], "relaxed_in": "r²SCAN", "starting_structure": "a calculated one from the Alexandria database"}, "ground_state": {"method": "r²SCAN", "program": "our DFT code", "energy_above_hull_meV_per_atom": 47, "magnetic_order": "ferromagnetic"}, "notes_on_the_results": {"notes": ["A run for this analysis departs from the ground state's: a moment differs by 0.58 μB. So one of the two isn't converged, or they are in different states. For that reason its figures, which follow, don't count as the crystal's values.", "Bader charges, in e, as each element's mean: Sr +0.99, Mg −2.50 and Ga −2.92.", "Where an element's atoms differ, their charges by site are: Sr1 +0.94, Sr2 +1.05, Sr3 +0.96 and Sr4 +1.01.", "The atoms' regions have mean volumes, in Å³, of: Sr 31.3, Mg 78.8 and Ga 72.2.", "The remaining notes are on the crystal's structure and ground state.", "DFT often gives a metal weak moments that the real one lacks, so this one's may not be real."]}, "run_times": {"this_property": ["Our DFT code, r²SCAN single point with Bader charges, 2 runs (11 atoms, 240 k-points, spin-polarised): 6.1 to 13 min each on 16 vCPUs (AMD EPYC)."]}}